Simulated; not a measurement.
{"formula": "AlGeTe", "space_group": "R-3m", "property": "orbital make-up of the electronic states", "method": {"name": "r²SCAN+rVV10, with Löwdin's projections of the states", "program": "our DFT code", "known_error": "In our tests on 61 crystals, our DFT code and VASP agreed within 0.05 eV on a centre and 1 point on a share nine times in ten, but another choice of orbitals often changes a share by 10 to 60% of itself, and typically moves a centre by 0.1 eV, or by 0.3 for an early metal's d and 0.7 for a metal's p."}, "notes": ["Our DFT code projects the states on free atoms' orbitals, made orthogonal by Löwdin's method, and our own script averages over energy, so counts and shares are approximate.", "A shell's centre is the mean energy of the middle 80% of its filled states, over all its element's atoms, and its marks are the means around their 10% and 90% points. Its count includes its share of the bonds, so a formally empty shell has one too.", "Energies are from the valence-band top, and states are counted down to −17 eV. A shell may have gaps between its marks, so its centre is a mean and needn't be a level. Weight in a distant band can pull a mark far out, and the centre too.", "The shares of the highest filled and the lowest empty state are means over any states that are degenerate with them. Those within 0.3 eV can differ, since a flatter band nearby can outweigh that state.", "The rest of the states lies in shells that aren't named, such as most elements' outer s, or in no orbital, as between the atoms.", "These states are calculated without spin–orbit coupling, which would split Te 5p.", "The remaining notes are on the crystal's structure and ground state.", "Without spin–orbit coupling, a narrow gap in r²SCAN+rVV10 of a compound of Sb, Te, Hg or Tl can be too wide as well as too narrow."], "values": {"filled_shells": {"Al 3p": {"electrons_per_atom": 1.8, "centre_eV": null, "lower_mark_eV": null, "upper_mark_eV": -1.9}, "Ge 4s": {"electrons_per_atom": 1.3, "centre_eV": -8.92, "lower_mark_eV": -11.3, "upper_mark_eV": -5.1}, "Ge 4p": {"electrons_per_atom": 2.8, "centre_eV": -3.13, "lower_mark_eV": null, "upper_mark_eV": -1.1}, "Te 5s": {"electrons_per_atom": 1.7, "centre_eV": -11.89, "lower_mark_eV": -12.7, "upper_mark_eV": -7.4}, "Te 5p": {"electrons_per_atom": 4.3, "centre_eV": -3.41, "lower_mark_eV": -6.0, "upper_mark_eV": -1.8}}, "shares_within_0.3_eV_of_the_valence_band_top_percent": {"Ge 4p": 39, "Te 5p": 39, "Al 3p": 12, "Te 5s": 1, "the rest": 9}, "shares_within_0.3_eV_of_the_conduction_band_bottom_percent": {"Al 3p": 21, "Ge 4s": 18, "Te 5p": 16, "Ge 4p": 13, "Te 5s": 5, "the rest": 28}, "shares_of_the_highest_filled_state_percent": {"Te 5p": 42, "Ge 4p": 38, "Al 3p": 11, "the rest": 9}, "shares_of_the_lowest_empty_state_percent": {"Ge 4s": 60, "Ge 4p": 32, "Te 5p": 4, "Te 5s": 1, "the rest": 3}}, "structure": {"cell": {"a": 4.055, "c": 35.526}, "sites": [["Al", "6c", 0, 0, 0.2472], ["Ge", "6c", 0, 0, 0.1782], ["Te", "6c", 0, 0, 0.3839]], "relaxed_in": "r²SCAN+rVV10", "starting_structure": "a calculated one, made by putting other elements into a structure from the Materials Project or the Crystallography Open Database and relaxing it with the learned potential PET-OMat"}, "ground_state": {"method": "r²SCAN+rVV10", "program": "our DFT code", "energy_above_hull_meV_per_atom": 0, "magnetic_order": "none"}, "notes_on_the_results": {"notes": ["Part of Al 3p lies far down, among the s bands, which pull its lower mark down to −12.0 eV, and can pull its centre too, which comes out at −5.13 eV, so neither is given as a value.", "Part of Ge 4p lies far down, among the s bands, which pull its lower mark down to −8.1 eV, so that isn't given as a value."]}, "run_times": {"this_property": ["Our DFT code, r²SCAN+rVV10 single point with density of states (6 atoms, 9×9×9 k-mesh, 16×16×16 k-mesh for the density of states): 17 s on 16 vCPUs (AMD EPYC)."]}}